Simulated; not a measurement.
{"formula": "YAsO4", "space_group": "I4_1/amd", "property": "point defect", "of": {"defect": "interstitial O"}, "method": {"name": "HSE06 supercell at one k-point, with the atoms held where r²SCAN left them after a search in PBEsol, and corrected for its size", "program": "VASP 6.6.1, with our DFT code for the band gap and the permittivities, and pydefect 0.10.1 for the correction"}, "notes": ["Charges from +2 to −2 were calculated, in a supercell of 48 atoms whose images lie 9.5 Å apart. There, at one mean-value k-point, away from Γ, VASP relaxed 16 defect structures with PBEsol, and then, with r²SCAN, the best at each charge that the defect held. A relaxation stops, often at its first step in the second functional, once it is predicted to gain under 4 meV more in the first or 8 meV in the second, and that gain is counted. One that runs out of steps may have up to 50 meV left. The size correction (after Kumagai and Oba) uses a static permittivity of 8.9 to 10.2 by axis.", "Each charge's spin was chosen at a k-point that splits degenerate levels, and in PBEsol unless another came close there, so a higher one may be the true one. Only its likeliest places were calculated, so a lower one may have been missed. Only the nearest neighbours are listed, so longer bonds may be left out.", "The remaining notes are on the crystal's structure and ground state.", "The gap in r²SCAN is typically 20 to 30% too narrow, by our tests."], "caution": "Some of these results are doubtful; see the notes after them.", "structure": {"origin_choice": 2, "cell": {"a": 7.067, "c": 6.297}, "sites": [["Y", "4a", 0, 0.75, 0.125], ["As", "4b", 0, 0.25, 0.375], ["O", "16h", 0, 0.0686, 0.2008]], "relaxed_in": "r²SCAN", "starting_structure": "a calculated one from the Materials Project"}, "values": {"host_band_gap_eV": 6.11, "stable_charges": [2, 1, 0, -2], "further_charges_may_be_stable": true, "transition_levels": [{"charges": "+2/+1", "above_valence_band_eV": 0.41, "below_conduction_band_eV": 5.71}, {"charges": "+1/0", "above_valence_band_eV": 1.34, "below_conduction_band_eV": 4.77}, {"charges": "0/-2", "above_valence_band_eV": 3.37, "below_conduction_band_eV": 2.75}]}, "ground_state": {"method": "r²SCAN", "program": "our DFT code", "energy_above_hull_meV_per_atom": 0, "magnetic_order": "none"}, "notes_on_the_results": {"notes": ["VASP then ran HSE06 on five of the defect's structures and on the perfect cell, with the atoms held. Those are the states that were stable in r²SCAN or might become so, and the hybrid hasn't tested any other charge. The valence-band top is the perfect cell's highest level, moved by r²SCAN's step from its k-point to the true top, and the gap of 6.1 eV is HSE06's by our DFT code.", "As the Fermi level rises through the gap, the defect's charge goes from +2 to +1, then 0, then −2. (+2/+1) lies 0.41 eV above the valence-band top and 5.71 eV below the conduction-band bottom. (+1/0) lies 1.34 eV above the valence-band top and 4.77 eV below the conduction-band bottom. (0/−2) lies 3.37 eV above the valence-band top and 2.75 eV below the conduction-band bottom. It takes more than one electron at once, but there the charge −1 lies 0.00 eV higher, so near that a negative U isn't shown.", "Counting from the valence-band top, the study from r²SCAN's energies, in the same gap, has (+2/+1) at 0.29 eV; (+1/0) at 1.34 eV; (0/−1) at 3.14 eV; (−1/−2) at 3.35 eV.", "At a charge of −2, it has 2 As at 1.88 to 1.94 Å and 1 Y at 2.43 Å, and 2 O atoms have moved 0.6 to 0.7 Å away from it. At a charge of 0, it has 1 O at 1.55 Å, and one O atom has moved 0.8 Å away from it. At a charge of +1, with one unpaired electron and 61% of the atoms' spin on one O, it has 1 O at 1.39 Å. At a charge of +2, it has 2 O at 1.46 to 1.50 Å.", "At a charge of +1, HSE06 leaves a force of 1.5 eV/Å, net of any in the perfect cell, on an atom, so that state might gain up to some tenths of an eV by relaxing.", "In the study in r²SCAN, the last hole at a charge of +2 is bound hardly more deeply, if at all, than one that traps itself in the perfect crystal, which gains 0.55 eV with its self-interaction avoided. So it may belong or pass to the host, and that charge may not be stable. HSE06 often makes so wide a gap too narrow, by a few tenths of an eV or, in the widest, by over 2 eV, so levels may lie further from one edge or both than is given, and one just inside the true gap may be missed."], "on_the_method": {"known_error": "This sort of defect wasn't checked systematically, but donors' levels deeper than 0.1 eV were 0.3 eV from measured ones on average, and anion vacancies' 0.5 eV."}}, "run_times": {"this_property": ["Our DFT code, r²SCAN single point (12 atoms, 4×4×4 k-mesh): 3 s on 4 vCPUs (Intel Xeon 6975P-C).", "Our DFT code, HSE06 single point with band energies (12 atoms, 32 k-points, bands at 2 k-points): 23 s on 16 vCPUs (AMD EPYC).", "Our DFT code, r²SCAN single point with band energies (12 atoms, 5×5×5 k-mesh, bands at 4 k-points): 7 s on 4 vCPUs (AMD EPYC).", "Our DFT code, r²SCAN DFPT Γ-point phonons, permittivity and Born charges with their ground state (12 atoms, 4×4×4 k-mesh, further k-points of its own for the field's response): 17 s on 16 vCPUs (AMD EPYC).", "pydefect, finite-size charge corrections, 19 runs: 2 to 3 s each on 4 vCPUs (AMD EPYC), summing to 46 s.", "Its runs, timed or not, include those on the perfect crystal, and the semilocal search for the defect's structures."]}}